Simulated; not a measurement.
{"formula": "Ba3SrS4", "space_group": "P4/mmm", "property": "surface energy and band edges", "of": {"face": "(1 1 1)", "termination": "half a plane of BaS, with BaS at 0.78 Å and SrS at 1.53 Å beneath it as cut"}, "method": {"name": "r²SCAN+rVV10 on a slab, with HSE06 for the band edges that are marked so", "program": "dft", "known_error": "In our tests on ten faces, ionisation energies were on average 0.4 eV off in HSE06 and 0.8 in r²SCAN, and up to 1.1 and 1.7 too low (MgO), and seven faces' affinities 0.3 and 0.4 eV off on average, and up to 0.9 and 1.2; the surface energy is untested."}, "notes": ["The band edges are the crystal's own, and leave out the face's states in the gap.", "The cut leaves half of one plane on each side, and a face that ends in a whole plane can have very different values.", "The cut breaks 9.8 Ba–S (3.16 to 3.24 Å) and 2.4 Sr–S (3.16 Å) bonds per nm², for the two new faces together.", "The slab is bare and stoichiometric. A learned potential (PET-OMat) chose its cut and starting positions, from which r²SCAN+rVV10 relaxed it, with its middle held. A reconstruction may have been missed.", "The remaining notes are on the crystal's structure and ground state.", "The gap in r²SCAN+rVV10 is typically 20 to 30% too narrow, by our tests."], "structure": {"cell": {"a": 4.464, "c": 12.599}, "sites": [["Ba", "1a", 0, 0, 0], ["Ba", "2h", 0.5, 0.5, 0.254], ["Sr", "1b", 0, 0, 0.5], ["S", "1c", 0.5, 0.5, 0], ["S", "1d", 0.5, 0.5, 0.5], ["S", "2g", 0, 0, 0.2575]], "relaxed_in": "r²SCAN+rVV10", "starting_structure": "a calculated one from the Open Quantum Materials Database", "slab": {"atoms": 96, "thickness_A": 18.4, "surface_cell": {"a": 6.31, "b": 25.98, "gamma": 90.0}}}, "values": {"surface_energy_J_per_m2": 0.58, "ionisation_energy_eV": 4.61, "electron_affinity_eV": 2.1, "ionisation_energy_hse06_eV": 4.95, "electron_affinity_hse06_eV": 1.83, "gap_at_face_eV": 2.17, "filled_surface_states_above_valence_top_eV": 0.34, "tensile_surface_stress_averaged_over_directions_N_per_m": 0.5, "outer_atoms_move_out_from_slab_middle_A": {"Ba": 0.01, "S": 0.0}}, "ground_state": {"method": "r²SCAN+rVV10", "program": "dft", "energy_above_hull_meV_per_atom": 20, "magnetic_order": "none"}, "notes_on_the_results": {"notes": ["Another cut of this face gives 0.58 J/m², as the mean of its two sides."]}, "run_times": {"this_property": ["The learned potential PET-OMat, first guess at the structure, which DFT may not use (8 atoms): 10 s on 4 vCPUs (AMD EPYC).", "The learned potential PET-OMat, screening and relaxations of candidate slabs, 3 runs (at most 128 atoms): from 23 s (1 face) to 1.9 min (14 faces) on 16 vCPUs, summing to 3.0 min.", "r²SCAN+rVV10 single point, 14 runs: from 5 s (8 atoms, 9 k-points, cell with vacuum) to 60 s (32 atoms, 2 k-points, cell with vacuum) on 4 vCPUs, summing to 4.5 min.", "r²SCAN+rVV10 single point, 8 runs (cell with vacuum): from 19 s (32 atoms, 8 k-points) to 89 s (96 atoms, 4 k-points) on 16 vCPUs, summing to 6.3 min.", "r²SCAN+rVV10 relaxation in a fixed cell, 2 runs (8 atoms, 16 k-points, cell with vacuum): 23 s (4 steps) and 25 s (5 steps) on 4 vCPUs (Intel Xeon).", "r²SCAN+rVV10 relaxation in a fixed cell, 8 runs (cell with vacuum): from 10 s (16 atoms, 16 k-points, 4 steps) to 1.8 min (96 atoms, 3 k-points, 5 steps) on 16 vCPUs, summing to 5.3 min.", "r²SCAN+rVV10 single point with band energies, 5 runs (cell with vacuum): from 14 s (16 atoms, 25 k-points, bands at 23 k-points) to 4.8 min (96 atoms, 4 k-points, bands at 10 k-points) on 16 vCPUs (Intel Xeon), summing to 9.0 min.", "r²SCAN+rVV10 single point with band energies (8 atoms, 36 k-points, bands at 1 k-point): 9 s on 4 vCPUs (Intel Xeon).", "HSE06 single point with band energies (8 atoms, 36 k-points, bands at 1 k-point): 10 s on 16 vCPUs (Intel Xeon).", "HSE06 single point, 5 runs (cell with vacuum): from 7 s (8 atoms, 9 k-points) to 3.7 min (64 atoms, 2 k-points) on 16 vCPUs, summing to 5.8 min.", "Together these used 8.3 vCPU-hours.", "These runs were for 5 cuts of its faces together."]}}